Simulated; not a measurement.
{"formula": "Sc2Ni6Si", "space_group": "P-3m1", "property": "orbital make-up of the electronic states", "method": {"name": "r²SCAN, with Löwdin's projections of the states", "program": "our DFT code", "known_error": "In our tests on 61 crystals, our DFT code and VASP agreed within 0.05 eV on a centre and 1 point on a share nine times in ten, but another choice of orbitals often changes a share by 10 to 60% of itself, and typically moves a centre by 0.1 eV, or by 0.3 for an early metal's d and 0.7 for a metal's p."}, "notes": ["Our DFT code projects the states on free atoms' orbitals, made orthogonal by Löwdin's method, and our own script averages over energy, so counts and shares are approximate.", "A shell's centre is the mean energy of the middle 80% of its filled states, over all its element's atoms, and its marks are the means around their 10% and 90% points. Its count includes its share of the bonds, so a formally empty shell has one too.", "Energies are from the Fermi level, and states are counted down to −12 eV, or −17 for Sc 3d and Si 3p. A shell may have gaps between its marks, so its centre is a mean and needn't be a level. Weight in a distant band can pull a mark far out, and the centre too.", "Densities of states are of both spins, and are converged to about 5%, except beside narrow peaks and in dips. Those at the Fermi level are averaged over about 0.1 eV, so beside a steep edge they take in its tail.", "The rest of the states lies in shells that aren't named, such as most elements' outer s, or in no orbital, as between the atoms. Most metals' empty p shells aren't projected on, so their neighbours' counts and shares take in part of that weight.", "The d shell of Sc is wide enough to take in part of the neighbours' states, so its weight in the filled states and at the Fermi level can be too high."], "structure": {"cell": {"a": 5.002, "c": 5.318}, "sites": [["Sc", "2d", "1/3", "2/3", 0.158], ["Ni", "6i", 0.1727, 0.8273, 0.679], ["Si", "1a", 0, 0, 0]], "relaxed_in": "r²SCAN", "starting_structure": "a calculated one from the Alexandria database"}, "values": {"filled_shells": {"Sc 3d": {"electrons_per_atom": 1.9, "centre_eV": -2.46, "lower_mark_eV": -5.0, "upper_mark_eV": -0.6}, "Ni 3d": {"electrons_per_atom": 8.9, "centre_eV": -2.03, "lower_mark_eV": -3.5, "upper_mark_eV": -0.7}, "Si 3p": {"electrons_per_atom": 3.2, "centre_eV": -4.34, "lower_mark_eV": -6.2, "upper_mark_eV": -1.5}}, "states_at_the_fermi_level_per_eV_per_atom": 0.48, "mean_states_per_eV_per_atom_in_ranges_from_the_fermi_level": {"−1.5 to 0 eV": 1.62, "−0.3 to 0 eV": 0.54, "0 to 0.3 eV": 0.42, "0 to 1.5 eV": 0.53}, "shares_at_the_fermi_level_percent": {"Ni 3d": 58, "Sc 3d": 14, "Si 3p": 6, "the rest": 23}, "states_at_the_fermi_level_per_eV_per_atom_of_its_element": {"Sc 3d": 0.3, "Ni 3d": 0.42, "Si 3p": 0.25}}, "ground_state": {"method": "r²SCAN", "program": "our DFT code", "energy_above_hull_meV_per_atom": 45, "magnetic_order": "none"}, "notes_on_the_results": {"notes": ["Within 1.5 eV of the Fermi level the density of states, per eV and atom and averaged over about 0.1 eV, is highest (2.54) at −1.40 eV. Within 1.5 eV of the Fermi level it is lowest (0.40) at +0.20 eV.", "The remaining notes are on the crystal's structure and ground state.", "Another structure of this formula, one from Alexandria in space group C2/m, lies 8 meV per atom below the crystal."]}, "run_times": {"this_property": ["Our DFT code, r²SCAN single point with density of states (9 atoms, 448 k-points, 2,925-point k-mesh for the density of states): 16 s on 16 vCPUs (AMD EPYC)."]}}